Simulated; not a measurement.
{"formula": "Na3InCl6", "space_group": "P-31c", "property": "surface energy and band edges", "of": {"face": "(1 0 -1 1)", "termination": "Cl, with Na at 0.75 Å beneath it as cut"}, "method": {"name": "r²SCAN+rVV10 on a slab, with HSE06 for the band edges that are marked so", "program": "dft", "known_error": "In our tests on ten faces, ionisation energies were on average 0.4 eV off in HSE06 and 0.8 in r²SCAN, and up to 1.1 and 1.7 too low (MgO), and seven faces' affinities 0.3 and 0.4 eV off on average, and up to 0.9 and 1.2; the surface energy is untested."}, "notes": ["The band edges are the crystal's own, and leave out the face's states in the gap.", "The cut isn't flat, but goes round some atoms.", "The cut breaks 10.7 Na–Cl (2.73 to 2.77 Å) bonds per nm², for the two new faces together.", "The slab is bare and stoichiometric. A learned potential (PET-OMat) chose its cut and starting positions, from which r²SCAN+rVV10 relaxed it, with its middle held. A reconstruction may have been missed.", "The remaining notes are on the crystal's structure and ground state.", "The gap of a halide in r²SCAN+rVV10 is typically 25 to 35% too narrow, by our tests."], "values": {"surface_energy_J_per_m2": 0.31, "ionisation_energy_eV": 7.58, "electron_affinity_eV": 3.03, "ionisation_energy_hse06_eV": 8.18, "electron_affinity_hse06_eV": 2.8, "gap_at_face_eV": 3.94, "filled_surface_states_above_valence_top_eV": 0.6, "tensile_surface_stress_averaged_over_directions_N_per_m": -0.1, "outer_atoms_move_out_from_slab_middle_A": {"Cl": -0.12}}, "structure": {"cell": {"a": 6.825, "c": 12.326}, "sites": [["Na", "2a", 0, 0, 0.25], ["Na", "4f", "1/3", "2/3", 0.5377], ["In", "2c", "1/3", "2/3", 0.25], ["Cl", "12i", 0.0444, 0.3608, 0.1279]], "relaxed_in": "r²SCAN+rVV10", "starting_structure": "a calculated one from the Materials Project", "slab": {"atoms": 60, "thickness_A": 16.0, "surface_cell": {"a": 6.83, "b": 14.09, "gamma": 76.0}}}, "ground_state": {"method": "r²SCAN+rVV10", "program": "dft", "energy_above_hull_meV_per_atom": 0, "magnetic_order": "none"}, "run_times": {"this_property": ["The learned potential PET-OMat, first guess at the structure, which DFT may not use (20 atoms): 8 s on 4 vCPUs (AMD EPYC).", "The learned potential PET-OMat, screening and relaxations of candidate slabs, 3 runs (at most 128 atoms): from 1.8 min (1 face) to 6.0 min (14 faces) on 16 vCPUs, summing to 9.8 min.", "r²SCAN+rVV10 relaxation in a fixed cell, 6 runs (cell with vacuum): from 20 s (20 atoms, 9 k-points, 10 steps) to 97 s (40 atoms, 6 k-points, 6 steps) on 16 vCPUs (Intel Xeon), summing to 4.3 min.", "r²SCAN+rVV10 single point, 6 runs: from 18 s (20 atoms, 4 k-points, cell with vacuum) to 46 s (40 atoms, 2 k-points, cell with vacuum) on 4 vCPUs (Intel Xeon), summing to 3.4 min.", "r²SCAN+rVV10 single point, 6 runs (cell with vacuum): from 9 s (40 atoms, 2 k-points) to 41 s (60 atoms, 6 k-points) on 16 vCPUs, summing to 2.7 min.", "r²SCAN+rVV10 single point with band energies, 3 runs (cell with vacuum): from 23 s (40 atoms, 9 k-points, bands at 8 k-points) to 90 s (60 atoms, 6 k-points, bands at 17 k-points) on 16 vCPUs (Intel Xeon), summing to 2.8 min.", "r²SCAN+rVV10 single point with band energies, 2 runs (20 atoms, bands at 1 k-point): 15 s (12 k-points) and 22 s (18 k-points) on 4 vCPUs (Intel Xeon).", "HSE06 single point with band energies (20 atoms, 12 k-points, bands at 1 k-point): 21 s on 16 vCPUs (Intel Xeon).", "HSE06 single point, 3 runs (cell with vacuum): from 37 s (20 atoms, 4 k-points) to 66 s (40 atoms, 2 k-points) on 16 vCPUs (Intel Xeon), summing to 2.4 min.", "Together these used 6.2 vCPU-hours.", "These runs were for 3 cuts of its faces together."]}}